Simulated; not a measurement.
{"formula": "Zr6GaBi2", "space_group": "P-62m", "property": "electron–phonon coupling and superconductivity", "method": {"name": "Harmonic phonons and their coupling to the electrons by linear response in r²SCAN, without spin–orbit coupling, and then the isotropic Eliashberg equations, with an assumed μ* of 0.13, the conventional value (arXiv:cond-mat/9604124), which we take at the phonons' root mean square energy", "program": "dft", "known_error": "In our tests on 39 superconductors it gave 0.3 to 5.5 times the measured transition temperature, and typically 1.3 times, on 20 its λ was typically 1.5 times the value inferred from experiment, and a few metals that hardly superconduct, or don't, got transitions of up to 12 K."}, "notes": ["The mesh of phonons stands for a supercell 12 Å wide. The electrons' smearing of 0.4 eV, with which the phonons were calculated, can hide a weak charge-density wave. For the sums over the Fermi surface, the phonons and their coupling were interpolated onto a much denser mesh.", "Spin–orbit coupling is left out, which may matter with Bi.", "A transition temperature of zero means that none was found down to 0.1 K."], "caution": "Some of these results are doubtful; see the notes after them.", "structure": {"cell": {"a": 7.709, "c": 3.996}, "sites": [["Zr", "3f", 0.3941, 0, 0], ["Zr", "3g", 0.7613, 0, 0.5], ["Ga", "1a", 0, 0, 0], ["Bi", "2d", "1/3", "2/3", 0.5]], "relaxed_in": "r²SCAN", "starting_structure": "a calculated one from the Open Quantum Materials Database"}, "values": {"electron_phonon_coupling_lambda": 0.2, "lambda_by_the_element_that_moves": {"Zr": 0.13, "Ga": 0.02, "Bi": 0.05}, "three_lowest_branches_share_of_lambda_percent": 16, "most_strongly_coupled_share_of_the_zone_that_gives_half_of_lambda_percent": 21, "superconducting_temperature_K": 0.0, "superconducting_temperature_at_other_mu_star_K": {"0.10": 0, "0.16": 0}, "superconducting_temperature_anisotropic_K": 0.0, "sommerfeld_coefficient_with_phonon_enhancement_mJ_per_K2_per_mol_of_formula_units": 9.4, "states_of_both_spins_at_fermi_level_per_eV_per_atom": 0.37, "plasma_energy_eV": 1.8, "root_mean_square_fermi_speed_1e6_m_per_s": 0.28, "coupling_weighted_logarithmic_mean_phonon_energy_meV": 15, "coupling_weighted_root_mean_square_phonon_energy_meV": 19, "lambda_times_mean_square_phonon_energy_meV2": 68, "phonon_energy_below_which_half_of_lambda_lies_meV": 18, "highest_phonon_energy_meV": 36}, "ground_state": {"method": "r²SCAN", "program": "dft", "energy_above_hull_meV_per_atom": 0, "magnetic_order": "none"}, "notes_on_the_results": {"notes": ["With an eighth of the points on the mesh for the Fermi surface, λ comes out 1% lower. The full mesh's density of states is within 3% of the converged one. The phonons' own mesh wasn't refined. At q = (0, 0, 0.5) and q = (0.5, 0, 0.5) in the reciprocal axes of the cell that is given, where a distortion would double the primitive cell, the phonons are merely interpolated, so an instability there could be missed."]}, "run_times": {"this_property": ["r²SCAN single point, 2 runs (9 atoms): 12 s (54 k-points) and 38 s (637 k-points) on 4 vCPUs (Intel Xeon).", "r²SCAN relaxation (9 atoms, 250 k-points, 2 steps): 31 s on 4 vCPUs (Intel Xeon).", "r²SCAN DFPT electron–phonon coupling with its ground state, Boltzmann resistivity and Eliashberg equations (9 atoms, 324 k-points, 12-point q-mesh, 6,144-point fine k- and q-mesh): 11 min on 60 vCPUs (Intel Xeon).", "Together these used 12 vCPU-hours."]}}